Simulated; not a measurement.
{"formula": "KCuP2Se5", "space_group": "P2_1/c", "property": "orbital make-up of the electronic states", "method": {"name": "r²SCAN+rVV10, with Löwdin's projections of the states", "program": "our DFT code", "known_error": "In our tests on 61 crystals, our DFT code and VASP agreed within 0.05 eV on a centre and 1 point on a share nine times in ten, but another choice of orbitals often changes a share by 10 to 60% of itself, and typically moves a centre by 0.1 eV, or by 0.3 for an early metal's d and 0.7 for a metal's p."}, "notes": ["Our DFT code projects the states on free atoms' orbitals, made orthogonal by Löwdin's method, and our own script averages over energy, so counts and shares are approximate.", "A shell's centre is the mean energy of the middle 80% of its filled states, over all its element's atoms, and its marks are the means around their 10% and 90% points. Its count includes its share of the bonds, so a formally empty shell has one too.", "Energies are from the valence-band top, and states are counted down to −12 eV, or −17 for K 3p, P 3p and Se 4p. A shell may have gaps between its marks, so its centre is a mean and needn't be a level. Weight in a distant band can pull a mark far out, and the centre too.", "The shares of the highest filled and the lowest empty state are means over any states that are degenerate with them. Those within 0.3 eV can differ, since a flatter band nearby can outweigh that state.", "The rest of the states lies in shells that aren't named, such as most elements' outer s, or in no orbital, as between the atoms. Most metals' empty p shells aren't projected on, so their neighbours' counts and shares take in part of that weight.", "These states are calculated without spin–orbit coupling, which would split Se 4p.", "The remaining notes are on the crystal's structure and ground state.", "r²SCAN+rVV10 puts Cu's and Ag's filled d levels too high, so such a compound's gap is typically 0.6 to 1.1 eV too narrow, and can close."], "structure": {"cell": {"a": 10.588, "b": 7.721, "c": 13.062, "beta": 120.96}, "sites": [["K", "4e", 0.1201, 0.1314, 0.2217], ["Cu", "4e", 0.3578, 0.6618, 0.1698], ["P", "4e", 0.305, 0.6542, 0.4205], ["P", "4e", 0.3262, 0.0657, 0.042], ["Se", "4e", 0.115, 0.1871, 0.963], ["Se", "4e", 0.1956, 0.5661, 0.2386], ["Se", "4e", 0.2056, 0.6298, 0.9597], ["Se", "4e", 0.4277, 0.5324, 0.7258], ["Se", "4e", 0.4613, 0.2414, 0.5049]], "relaxed_in": "r²SCAN+rVV10", "starting_structure": "a calculated one from the Materials Project"}, "values": {"filled_shells": {"K 3p": {"electrons_per_atom": 6.0, "centre_eV": -13.67, "lower_mark_eV": -13.8, "upper_mark_eV": -13.4}, "Cu 3d": {"electrons_per_atom": 9.8, "centre_eV": -1.51, "lower_mark_eV": -3.0, "upper_mark_eV": -0.4}, "P 3p": {"electrons_per_atom": 3.0, "centre_eV": null, "lower_mark_eV": null, "upper_mark_eV": -2.9}, "Se 4p": {"electrons_per_atom": 4.5, "centre_eV": -2.99, "lower_mark_eV": -6.6, "upper_mark_eV": -0.8}}, "shares_within_0.3_eV_of_the_valence_band_top_percent": {"Se 4p": 49, "Cu 3d": 46, "P 3p": 2, "the rest": 4}, "shares_within_0.3_eV_of_the_conduction_band_bottom_percent": {"Se 4p": 51, "P 3p": 17, "Cu 3d": 1, "the rest": 31}, "shares_of_the_highest_filled_state_percent": {"Se 4p": 52, "Cu 3d": 43, "P 3p": 2, "the rest": 3}, "shares_of_the_lowest_empty_state_percent": {"Se 4p": 50, "P 3p": 22, "Cu 3d": 2, "the rest": 27}}, "ground_state": {"method": "r²SCAN+rVV10", "program": "our DFT code", "energy_above_hull_meV_per_atom": 0, "magnetic_order": "none"}, "notes_on_the_results": {"notes": ["Part of P 3p lies far down, among the s bands, which pull its lower mark down to −13.8 eV, and can pull its centre too, which comes out at −6.87 eV, so neither is given as a value.", "The highest energy at which K 3p holds most of the states is −13.58 eV, with no empty range between that and the next filled states."]}, "run_times": {"this_property": ["Our DFT code, r²SCAN+rVV10 single point with density of states (36 atoms, 36 k-points, 210-point k-mesh for the density of states): 3.0 min on 16 vCPUs (AMD EPYC)."]}}